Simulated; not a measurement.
{"material": "amorphous SiO₂/largely crystalline HfO₂ with an oxide layer of 75% Ac and 25% Mg", "family": "dipole layers between amorphous silica and largely crystalline hafnia", "design": {"dopant": "Mg", "codopant": "Ac", "share": 75}, "added_cations_1e14_per_cm2": {"Ac": 5.44, "Mg": 1.81}, "method": "Learned potentials made this structure. NEP89 quenched the two films, and PET-MAD relaxed them, and then, with every mass set to 25 u, melted the middle of the stack at 5000 K, held it at 3200 K for 4.5 ps, cooled it to 1400 K in 9 ps and then to 100 K, and relaxed it. r²SCAN at 500 eV (PAW, Γ point, dipole correction) then relaxed it for up to 12 steps, towards 0.12 eV/Å. Atoms tagged 0 stayed where the potentials put them, and those tagged 2 moved as one body. The undoped stacks' and crystalline oxides' values were calculated beforehand in the DFT code, with the same PAW files. A threshold shift is the vacuum step of a blank, which is the same stack with a layer of HfO₂, less this stack's.", "check_against_measurements": "This method missed its check: for six elements, differences between mean shifts were 0.32 V off, where 0.25 was allowed and predicting no change gives 0.44. That supports a large change's direction, and not its size. The other quantities are unchecked. No measured shift was compared for Ac.", "limits": "There is no silicon channel, gate metal or fixed charge, and the layer was put at the interface by hand. The potentials have no explicit long-range electrostatics. PET-MAD's energies favour large dipoles more than r²SCAN's do, so it probably exaggerates differences between layers. The slab's free faces can set its gap. The melt's height is fixed by an assumed volume for each oxide, which the added thickness mostly repeats.", "note": "This is one small glass. Its step scatters from glass to glass by 0.6 to 1.2 V, depending on the layer, so only the mean of many is a prediction. A state's shares are as the DFT code divides it among the atoms, and another division would give other shares.", "zero_of_the_shifts": "The blank only adds HfO₂ to HfO₂, which should shift nothing, yet its vacuum step lies 0.26 ± 0.05 V from that of the stack with no layer, for an unknown cause. So the zero of these shifts is unsure by about that much, and those from the blank were mostly more negative than the measured ones.", "threshold_shift_of_all_cells_V": {"mean": -0.437, "standard_error": 0.076, "cells": 127, "mean_from_the_stack_with_no_layer": -0.168}, "r2SCAN": {"vacuum_step_hafnia_less_silica_eV": -1.565, "slab_gap_eV": 4.06, "highest_filled_state_shares": {"O": 0.93, "Si": 0.01, "Hf": 0.02, "Mg": 0.0, "Ac": 0.03}, "lowest_empty_state_shares": {"O": 0.39, "Si": 0.0, "Hf": 0.6, "Mg": 0.0, "Ac": 0.0}, "threshold_shift_V": 0.045, "largest_force_left_eV_per_angstrom": 0.029, "dopants": {"Ac": {"effective_coordination_number": 5.39, "oxygen_bond_angstrom": 2.532, "share_of_its_oxygens_on_Si": 0.68, "share_of_its_oxygens_on_Hf": 0.32}, "Mg": {"effective_coordination_number": 3.91, "oxygen_bond_angstrom": 1.988, "share_of_its_oxygens_on_Si": 0.75, "share_of_its_oxygens_on_Hf": 0.25}}, "Si_O_Si_bridges": 40, "oxygens_on_one_Si": 16, "O_O_bonds": 0}, "structure_from_the_learned_potentials": {"cell_angstrom": [10.5, 10.5, 30.0], "elements": "O Si O Si O O O Si O O Si Si O O Si Si O Si O Si O O O O O O Si O O Si Si O Si O O O O O O O O O Si O Si Si Si Si O O O O O O O O Si Si O O O O Si Si O O Si O O O O Si O O Hf O Hf O O O O O O O Hf Hf O Hf O O O O O O O O O O O Hf O Hf O O O Hf Hf O Hf O Hf O O O O Hf O O O O O Hf Hf Hf O Hf O Hf O O O O O Hf Hf O Hf Hf Hf O Hf O Hf O O O O O O O Mg Ac O Ac O O Ac O Ac Ac Mg Ac O", "tags": "1001101011100111000101100011100111001000000110010111100010001011001111101211211111111112221221112222222121112221222121212221111122212112222111221111111111111111111", "positions_angstrom": [[4.392, 3.864, 11.801], [8.084, 5.656, 6.901], [2.458, 1.23, 8.097], [2.241, 1.897, 11.29], [1.323, 3.646, 17.02], [4.621, 7.228, 5.806], [2.289, 3.072, 10.181], [8.967, 0.831, 7.485], [4.175, 6.435, 10.29], [7.48, 10.32, 10.801], [10.36, 3.694, 16.233], [7.81, 8.662, 7.102], [7.625, 8.585, 8.736], [9.613, 4.307, 10.506], [4.642, 7.603, 11.362], [6.676, 9.266, 9.864], [8.011, 5.58, 8.529], [2.859, 3.557, 6.068], [8.404, 7.239, 6.574], [2.213, 7.661, 15.501], [5.014, 1.647, 7.544], [8.094, 9.42, 13.27], [10.282, 5.405, 12.978], [6.356, 9.006, 6.47], [0.539, 3.223, 8.266], [4.599, 8.04, 8.269], [5.04, 2.451, 11.446], [8.022, 3.984, 12.678], [1.943, 0.79, 14.395], [5.016, 5.669, 6.22], [3.93, 6.607, 8.696], [9.915, 9.875, 11.324], [1.247, 7.348, 9.605], [3.713, 8.879, 11.576], [9.648, 1.973, 6.537], [4.716, 5.544, 7.798], [1.383, 0.67, 10.669], [10.43, 6.488, 9.253], [6.643, 5.344, 6.136], [5.637, 10.237, 9.059], [2.336, 6.854, 8.453], [2.965, 3.714, 7.68], [6.07, 1.26, 8.691], [2.689, 3.416, 14.589], [8.497, 10.369, 12.061], [10.417, 3.417, 6.747], [4.815, 8.59, 6.74], [1.549, 2.343, 14.187], [9.85, 0.458, 8.78], [1.444, 2.561, 12.539], [8.664, 1.394, 12.62], [0.135, 2.684, 14.951], [1.615, 7.12, 11.166], [3.967, 4.629, 5.473], [7.546, 1.38, 8.044], [0.984, 8.976, 9.345], [7.574, 2.498, 13.17], [3.644, 0.997, 6.955], [3.87, 9.921, 6.525], [9.304, 4.615, 6.516], [3.739, 1.385, 11.598], [1.226, 3.705, 5.764], [9.102, 5.696, 9.738], [9.138, 4.941, 11.972], [8.76, 9.914, 6.698], [3.258, 1.998, 5.708], [0.223, 10.263, 9.928], [6.103, 8.154, 10.883], [5.747, 2.23, 9.974], [0.897, 7.682, 14.508], [8.443, 6.248, 11.159], [2.073, 2.758, 8.632], [0.102, 4.632, 19.368], [3.364, 8.92, 22.705], [8.718, 3.53, 19.263], [8.597, 7.556, 20.811], [1.612, 7.806, 22.991], [1.616, 7.24, 20.709], [8.51, 9.307, 16.931], [5.103, 10.219, 20.743], [4.733, 6.815, 12.783], [7.157, 4.843, 18.601], [3.4, 2.164, 18.717], [0.051, 9.936, 18.747], [3.398, 0.863, 20.374], [3.532, 6.238, 20.413], [5.085, 2.275, 20.761], [10.362, 10.393, 24.093], [8.611, 3.991, 24.52], [5.11, 3.99, 24.527], [3.55, 7.523, 18.919], [8.614, 1.185, 24.468], [1.614, 9.245, 24.517], [10.305, 7.466, 18.806], [9.833, 5.147, 15.835], [2.983, 4.696, 19.28], [10.361, 8.921, 22.704], [8.61, 9.243, 24.519], [5.111, 6.433, 24.47], [3.363, 5.14, 24.096], [10.359, 1.143, 22.509], [3.364, 10.39, 24.096], [1.609, 6.434, 24.462], [10.344, 2.103, 18.993], [1.608, 1.186, 24.466], [10.418, 0.703, 20.385], [10.197, 6.29, 20.433], [4.868, 4.004, 17.023], [6.862, 10.391, 24.096], [3.364, 3.671, 22.705], [8.61, 2.555, 22.994], [8.57, 10.275, 20.309], [6.858, 3.672, 22.706], [3.364, 1.144, 22.514], [5.112, 9.242, 24.523], [1.584, 3.273, 19.036], [6.856, 6.394, 22.514], [1.73, 10.114, 20.555], [6.859, 8.922, 22.704], [1.695, 2.236, 20.83], [10.361, 6.393, 22.509], [8.61, 7.806, 22.993], [6.86, 5.14, 24.098], [1.622, 8.652, 18.972], [5.193, 7.523, 20.883], [8.69, 8.832, 18.788], [6.85, 7.618, 18.836], [5.175, 8.835, 19.283], [1.614, 3.992, 24.519], [3.363, 6.394, 22.512], [5.115, 1.184, 24.472], [8.525, 2.273, 20.851], [8.613, 6.432, 24.463], [5.099, 3.556, 18.962], [6.94, 6.191, 20.306], [10.363, 3.669, 22.704], [5.112, 7.804, 22.994], [1.613, 2.555, 22.992], [10.363, 5.14, 24.092], [9.047, 3.173, 17.11], [6.821, 0.948, 20.364], [3.26, 8.713, 14.738], [5.111, 2.554, 22.996], [6.86, 1.146, 22.512], [2.85, 6.182, 15.477], [5.592, 10.226, 15.702], [3.489, 10.003, 18.675], [6.151, 2.025, 12.546], [6.859, 2.327, 18.789], [5.234, 5.039, 20.354], [9.752, 6.548, 14.511], [3.403, 0.143, 16.273], [6.576, 10.214, 18.672], [2.726, 5.233, 12.636], [1.94, 8.471, 16.91], [7.702, 6.706, 14.84], [7.232, 4.778, 16.077], [8.558, 5.011, 20.693], [1.764, 9.207, 12.726], [7.522, 0.821, 16.576], [3.084, 4.426, 16.236], [6.211, 8.332, 14.165], [7.413, 2.584, 14.773]]}, "structure_after_r2SCAN": {"cell_angstrom": [10.5, 10.5, 30.0], "elements": "O Si O Si O O O Si O O Si Si O O Si Si O Si O Si O O O O O O Si O O Si Si O Si O O O O O O O O O Si O Si Si Si Si O O O O O O O O Si Si O O O O Si Si O O Si O O O O Si O O Hf O Hf O O O O O O O Hf Hf O Hf O O O O O O O O O O O Hf O Hf O O O Hf Hf O Hf O Hf O O O O Hf O O O O O Hf Hf Hf O Hf O Hf O O O O O Hf Hf O Hf Hf Hf O Hf O Hf O O O O O O O Mg Ac O Ac O O Ac O Ac Ac Mg Ac O", "tags": "1001101011100111000101100011100111001000000110010111100010001011001111101211211111111112221221112222222121112221222121212221111122212112222111221111111111111111111", "positions_angstrom": [[4.497, 3.812, 11.736], [8.084, 5.656, 6.901], [2.458, 1.23, 8.097], [2.39, 1.811, 11.209], [1.849, 3.274, 16.897], [4.621, 7.228, 5.806], [2.334, 3.052, 10.172], [8.967, 0.831, 7.485], [4.202, 6.358, 10.251], [7.492, 10.231, 10.862], [10.869, 3.381, 16.151], [7.81, 8.662, 7.102], [7.625, 8.585, 8.736], [9.553, 4.252, 10.446], [4.675, 7.531, 11.295], [6.673, 9.25, 9.867], [8.011, 5.58, 8.529], [2.859, 3.557, 6.068], [8.404, 7.239, 6.574], [2.722, 7.309, 15.304], [5.014, 1.647, 7.544], [8.313, 9.566, 13.388], [10.435, 5.188, 12.898], [6.356, 9.006, 6.47], [0.539, 3.223, 8.266], [4.599, 8.04, 8.269], [5.15, 2.413, 11.416], [8.057, 3.962, 12.72], [2.341, 0.528, 14.331], [5.016, 5.669, 6.22], [3.93, 6.607, 8.696], [9.984, 9.846, 11.3], [1.251, 7.348, 9.6], [3.777, 8.835, 11.406], [9.648, 1.973, 6.537], [4.716, 5.544, 7.798], [1.464, 0.639, 10.602], [10.43, 6.488, 9.253], [6.643, 5.344, 6.136], [5.637, 10.237, 9.059], [2.336, 6.854, 8.453], [2.965, 3.714, 7.68], [6.07, 1.26, 8.691], [3.122, 3.138, 14.49], [8.6, 10.37, 12.036], [10.417, 3.417, 6.747], [4.815, 8.59, 6.74], [1.975, 2.081, 14.127], [9.85, 0.458, 8.78], [1.675, 2.387, 12.531], [8.792, 1.447, 12.378], [0.547, 2.4, 14.856], [1.643, 7.082, 11.137], [3.967, 4.629, 5.473], [7.546, 1.38, 8.044], [0.984, 8.976, 9.345], [7.693, 2.418, 13.096], [3.644, 0.997, 6.955], [3.87, 9.921, 6.525], [9.304, 4.615, 6.516], [3.893, 1.3, 11.451], [1.226, 3.705, 5.764], [9.105, 5.689, 9.742], [9.196, 4.859, 11.956], [8.76, 9.914, 6.698], [3.258, 1.998, 5.708], [0.258, 10.273, 9.909], [6.157, 8.071, 10.846], [5.883, 2.242, 9.961], [1.374, 7.245, 14.355], [8.529, 6.227, 11.214], [2.073, 2.758, 8.632], [0.741, 3.893, 19.291], [4.012, 8.172, 22.468], [9.324, 2.84, 19.071], [9.214, 6.854, 20.597], [2.26, 7.057, 22.754], [2.255, 6.551, 20.504], [9.25, 8.691, 16.674], [5.77, 9.517, 20.47], [4.779, 6.722, 12.68], [7.647, 4.083, 18.509], [3.986, 1.451, 18.434], [0.669, 9.239, 18.571], [4.045, 0.164, 20.118], [4.155, 5.561, 20.175], [5.704, 1.571, 20.53], [11.011, 9.644, 23.856], [9.259, 3.242, 24.282], [5.758, 3.241, 24.29], [4.184, 6.802, 18.643], [9.262, 0.436, 24.231], [2.262, 8.496, 24.28], [10.94, 6.765, 18.575], [10.35, 4.853, 15.83], [3.606, 3.957, 19.184], [11.01, 8.172, 22.467], [9.259, 8.494, 24.282], [5.76, 5.685, 24.233], [4.012, 4.392, 23.858], [11.007, 0.395, 22.272], [4.012, 9.641, 23.859], [2.257, 5.686, 24.225], [10.976, 1.399, 18.704], [2.256, 0.437, 24.229], [11.052, 0.021, 20.14], [10.827, 5.613, 20.196], [5.367, 3.568, 16.939], [7.51, 9.642, 23.859], [4.013, 2.922, 22.468], [9.258, 1.806, 22.756], [9.224, 9.571, 20.119], [7.506, 2.923, 22.469], [4.012, 0.395, 22.276], [5.761, 8.493, 24.286], [2.198, 2.582, 18.807], [7.505, 5.646, 22.277], [2.38, 9.422, 20.336], [7.508, 8.174, 22.466], [2.322, 1.52, 20.597], [11.01, 5.644, 22.272], [9.259, 7.057, 22.756], [7.509, 4.391, 23.86], [2.246, 7.981, 18.769], [5.834, 6.855, 20.628], [9.296, 8.183, 18.511], [7.49, 6.858, 18.539], [5.825, 8.143, 18.995], [2.263, 3.244, 24.282], [4.011, 5.645, 22.275], [5.764, 0.436, 24.235], [9.19, 1.548, 20.628], [9.262, 5.683, 24.226], [5.744, 2.925, 18.789], [7.553, 5.506, 20.083], [11.011, 2.92, 22.467], [5.76, 7.055, 22.757], [2.262, 1.806, 22.755], [11.011, 4.392, 23.855], [9.59, 2.761, 16.987], [7.483, 0.213, 20.098], [3.654, 8.447, 14.56], [5.759, 1.805, 22.759], [7.509, 0.397, 22.275], [3.398, 5.847, 15.302], [6.122, 9.703, 15.649], [4.147, 9.312, 18.477], [6.23, 1.976, 12.553], [7.481, 1.59, 18.549], [5.839, 4.362, 20.224], [10.117, 6.272, 14.536], [3.927, -0.216, 16.153], [7.336, 9.438, 18.453], [2.769, 5.106, 12.634], [2.463, 8.02, 16.751], [8.097, 6.374, 14.743], [7.706, 4.412, 16.005], [9.173, 4.338, 20.458], [1.909, 9.072, 12.685], [8.196, 0.22, 16.182], [3.62, 4.098, 16.11], [6.55, 7.936, 13.939], [7.701, 2.287, 14.703]]}, "run_times": ["melt and quench of 2 cells with the learned potential PET-MAD, 64 runs (163 atoms): 2,132 to 4,833 s each on 4 vCPUs (AMD EPYC, Intel Xeon).", "r²SCAN relaxation, 127 runs (163 atoms): 269 to 2,180 s each on 16 vCPUs (AMD EPYC, Intel Xeon).", "HSE06 single point, 4 runs (163 atoms): 701 to 1,604 s each on 16 vCPUs (AMD EPYC, Intel Xeon)."]}